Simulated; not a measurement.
{"formula": "UCo2P2", "space_group": "P4/nmm", "property": "surface energy and work function", "of": {"face": "(1 1 2)", "termination": "Co, with P at 0.12 Å beneath it as cut"}, "method": {"name": "r²SCAN on a slab", "program": "dft", "known_error": "In our r²SCAN tests on four faces of Fe and Ni, work functions were 0.25 to 1.0 eV too low, and Fe's mean surface energy matched measurement; other magnets' are untested."}, "notes": ["The slab was started in the crystal's magnetic order, and no other was tried at the face.", "Its f electrons can settle in other orbitals than the crystal's, which isn't checked directly. In our tests that moved a metal's surface energy by about 0.1 J/m², and made an oxide's far too high.", "The surface stress is rough: in our test on one face of a metal, it went from 0.8 to 1.9 N/m with the mesh and the thickness.", "The moments are sizes, for each element's outermost atoms, however deep those lie. Each is within a sphere whose radius is about 0.4 of its atom's shortest bond, so a change in that bond at the face changes the value by that alone.", "The cut breaks 17.0 U–Co (2.96 to 3.17 Å), 13.6 Co–P (2.21 to 2.32 Å), 13.6 U–P (2.97 to 2.98 Å) and 3.4 Co–Co (2.81 Å) bonds per nm², for the two new faces together.", "The slab is bare and stoichiometric. A learned potential (PET-OMat) chose its cut and starting positions, from which r²SCAN relaxed it. A reconstruction may have been missed, and no other thickness was tried.", "The values leave out spin–orbit coupling.", "The remaining notes are on the crystal's structure and ground state.", "A partly filled 5f shell has several states in r²SCAN, and a calculation can end in one that is up to 0.1 eV per atom above the lowest, with another gap and another ranking of the magnetic orders. In our tests, r²SCAN's volumes for metals with moments on uranium ran from 4% too small to 7% too large.", "DFT can miss strong correlation in the 5f bands of uranium, so the real states at the Fermi level may be quite different.", "r²SCAN can give a metal moments that are too large, or that the real one lacks, and can choose the wrong order."], "caution": "The crystal's structure or ground state is in some doubt; see the notes after the results.", "values": {"surface_energy_J_per_m2": 1.64, "work_function_eV": 3.89, "tensile_surface_stress_averaged_over_directions_N_per_m": 1.3, "outer_atoms_move_out_from_slab_middle_A": {"Co": -0.71}, "moment_within_spheres_of_topmost_atoms_μB": {"U": 2.14, "Co": 0.36}, "their_moment_within_spheres_in_the_crystal_μB": {"U": 1.91, "Co": 0.13}}, "structure": {"origin_choice": 2, "cell": {"a": 3.979, "c": 8.792}, "sites": [["U", "2c", 0.25, 0.25, 0.249], ["Co", "2a", 0.75, 0.25, 0], ["Co", "2c", 0.25, 0.25, 0.6098], ["P", "2b", 0.75, 0.25, 0.5], ["P", "2c", 0.25, 0.25, 0.8643]], "relaxed_in": "r²SCAN", "starting_structure": "a calculated one from the Materials Project", "slab": {"atoms": 100, "thickness_A": 11.8, "surface_cell": {"a": 5.63, "b": 20.88, "gamma": 90.0}}}, "ground_state": {"method": "r²SCAN", "program": "dft", "energy_above_hull_meV_per_atom": 0, "magnetic_order": "antiferromagnetic", "kind_of_order_is_decided_in_this_method": false}, "notes_on_the_results": {"notes": ["Relaxing forms new U–Co bonds of 2.31 Å in place of severed ones.", "The remaining notes are on the crystal's structure and ground state.", "The ground state's moments on uranium are the spins alone, without the orbital moments that spin–orbit coupling brings. The real moments on uranium, and their order, may be quite different, and in many such metals they vanish.", "The magnetic order is undecided, since the lowest states are too close to rank with confidence."]}, "run_times": {"this_property": ["The learned potential PET-OMat, first guess at the structure, which DFT may not use (20 atoms): 9 s on 4 vCPUs (AMD EPYC).", "The learned potential PET-OMat, screening and relaxations of candidate slabs, 4 runs: from 33 s (at most 96 atoms, 1 face) to 3.0 min (at most 120 atoms, 6 faces) on 16 vCPUs (AMD EPYC), summing to 6.7 min.", "r²SCAN relaxation in a fixed cell, 3 runs (spin-polarised, cell with vacuum): from 2.9 min (20 atoms, 100 k-points, 8 steps) to 7.9 min (100 atoms, 14 k-points, 7 steps) on 16 vCPUs (AMD EPYC), summing to 17 min.", "r²SCAN single point, 6 runs (spin-polarised): from 42 s (20 atoms, 784 k-points) to 9.3 min (100 atoms, 30 k-points, cell with vacuum) on 16 vCPUs (AMD EPYC), summing to 22 min.", "Together these used 12 vCPU-hours.", "These runs were for 3 cuts of its faces together."]}}